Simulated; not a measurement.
{"formula": "Ba2IrTaO6", "space_group": "Fm-3m", "property": "infrared spectrum", "method": {"name": "r²SCAN, from the harmonic vibrations at Γ and the Born charges", "program": "dft", "known_error": "In our tests of r²SCAN on 200 measured infrared and Raman lines of 41 crystals, half of the frequencies were within 1.6% and nine in ten within 7%, soft ones worst, but no intensity was compared with a measurement."}, "notes": ["By symmetry, the optical modes are A1g + Eg + 2T2g, seen in Raman spectra alone; 4T1u, seen in infrared spectra alone; and T1g + T2u, seen in neither.", "Only a few kinds of bond are examined in naming a mode's motion, so it may also stretch others.", "The lines are at their harmonic, transverse frequencies. Stability away from Γ wasn't calculated. Intensities are areas, averaged over directions and for a mole of the formula as it's written. A relative one has the largest as 100, and is null where symmetry forbids the line. Only the main shares of the kinetic energy are given.", "The values leave out spin–orbit coupling.", "The remaining notes are on the crystal's structure and ground state.", "In our tests on compounds of Rh, Ir, Pd, Pt or Au with oxygen or a halogen, the gap in r²SCAN was typically 30 to 50% narrower than HSE06's, which may itself be too wide.", "With spin–orbit coupling a gap in r²SCAN is usually too narrow, so it needn't be nearer the real one than the gap without."], "structure": {"cell": {"a": 8.116}, "sites": [["Ba", "8c", 0.25, 0.25, 0.25], ["Ir", "4a", 0, 0, 0], ["Ta", "4b", 0.5, 0.5, 0.5], ["O", "24e", 0.255, 0, 0]], "relaxed_in": "r²SCAN", "starting_structure": "a calculated one from the Alexandria database"}, "values": {"infrared_active_lines": 4, "strongest_line_cm-1": 550, "its_intensity_km_per_mol": 7153, "total_intensity_km_per_mol": 12233, "highest_polar_longitudinal_frequency_cm-1": 712, "lines": [{"frequency_cm-1": 123, "symmetry": "T2g", "relative_intensity": null, "raman_active": true, "kinetic_energy": "Ba 100%"}, {"frequency_cm-1": 126, "symmetry": "T1u", "relative_intensity": 8, "raman_active": false, "kinetic_energy": "Ba 62%, Ir 23%"}, {"frequency_cm-1": 150, "symmetry": "T1g", "relative_intensity": null, "raman_active": false, "kinetic_energy": "O 100%"}, {"frequency_cm-1": 219, "symmetry": "T1u", "relative_intensity": 8, "raman_active": false, "kinetic_energy": "Ta 60%, Ir 39%"}, {"frequency_cm-1": 316, "symmetry": "T2u", "relative_intensity": null, "raman_active": false, "kinetic_energy": "O 100%"}, {"frequency_cm-1": 342, "symmetry": "T1u", "relative_intensity": 56, "raman_active": false, "kinetic_energy": "O 84%"}, {"frequency_cm-1": 380, "symmetry": "T2g", "relative_intensity": null, "raman_active": true, "kinetic_energy": "O 100%"}, {"frequency_cm-1": 550, "symmetry": "T1u", "relative_intensity": 100, "raman_active": false, "kinetic_energy": "O 96%", "motion": "stretches Ir–O and Ta–O"}, {"frequency_cm-1": 711, "symmetry": "Eg", "relative_intensity": null, "raman_active": true, "kinetic_energy": "O 100%", "motion": "stretches Ir–O and Ta–O"}, {"frequency_cm-1": 807, "symmetry": "A1g", "relative_intensity": null, "raman_active": true, "kinetic_energy": "O 100%", "motion": "stretches Ir–O and Ta–O"}]}, "ground_state": {"method": "r²SCAN", "program": "dft", "energy_above_hull_meV_per_atom": 16, "magnetic_order": "none"}, "notes_on_the_results": {"notes": ["The Born charges, as means over directions and each element's atoms, are 2.91 for Ba, 2.11 for Ir, 8.30 for Ta and −2.70 for O. A line's dipole needn't follow from the mean Born charges, since their principal values run from −4.91 to −1.60 for O. A flat surface's strongest phonon polariton, at which the permittivity is −1, lies at 688 cm⁻¹."]}, "run_times": {"this_property": ["r²SCAN DFPT Γ-point phonons, permittivity and Born charges with their ground state (10 atoms, 5×5×5 k-mesh, further k-points of its own for the field's response): 23 s on 16 vCPUs (AMD EPYC)."]}}